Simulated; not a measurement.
{"formula": "Zr5GaBi3", "space_group": "P6_3/mcm", "property": "optical response and colour of a metal", "method": {"name": "r²SCAN", "program": "dft", "known_error": "In our tests on 21 metals, its reflectance near 633 nm missed the measured one by 4 percentage points in the median, but by 19 to 28 in copper, TiN and AuAl₂, and in an earlier test by 38 in VN."}, "notes": ["The spectrum is that of independent particles, without local fields or spin–orbit coupling. The free electrons' damping isn't calculated, but taken as 0.1 eV. The transitions between bands are smeared by 0.1 eV, and their lifetimes, which would smooth peaks and dips, are left out.", "A reflectance is a flat surface's at normal incidence, and the colour is that of its mirror reflection in daylight. They and ε are means over polarisations. The film is free-standing and has that mean ε, and the sunlight is AM1.5G. The sphere is far smaller than the wavelength, and a value for a range is a mean over photon energy.", "The lowest plasmon is taken as the first energy at which ε₁ rises through zero with an ε₂ under 2, or under 5 if that zero is sharp. The strongest peak of energy loss can lie far higher. Over 8 eV ε₁ often grazes zero, so the plasmon can be many eV wide, and another zero could have counted. Its energy hasn't been tested against measurement."], "values": {"unscreened_plasma_energy_of_free_electrons_eV": 2.22, "least_unscreened_plasma_energy_over_polarisations_eV": 2.07, "polarisation_of_plasmon_and_onset": "along c", "lowest_plasmon_eV": 16.82, "interband_onset_eV": null, "reflectance_percent": {"450 nm": 47, "550 nm": 49, "633 nm": 54, "650 nm": 55}, "permittivity_at_633_nm": {"ε1": 0.2, "ε2": 20}, "interband_ε2": {"0.5 eV": 63, "0.75 eV": 54, "1 eV": 42, "1.25 eV": 33, "1.5 eV": 29, "2 eV": 19, "3 eV": 15, "5 eV": 14}, "colour_CIELAB": {"L*": 76, "a*": 3, "b*": 4, "C*": 5}, "sunlight_absorbed_by_an_opaque_piece_percent": 44, "daylight_through_a_10_nm_film_percent": 26, "width_of_hyperbolic_range_eV": 0.0, "absorption_of_a_small_sphere_in_water_um2_per_um3": {"400 to 700 nm": 14, "700 to 1350 nm": 4.7}, "mean_interband_ε2_from_800_to_2500_nm": 43}, "structure": {"cell": {"a": 8.836, "c": 5.932}, "sites": [["Zr", "4d", "1/3", "2/3", 0], ["Zr", "6g", 0.2628, 0, 0.25], ["Ga", "2b", 0, 0, 0], ["Bi", "6g", 0.6102, 0, 0.25]], "relaxed_in": "r²SCAN", "starting_structure": "a guess, made by putting other elements into another crystal's structure, and relaxing or resizing it with learned potentials"}, "ground_state": {"method": "r²SCAN", "program": "dft", "energy_above_hull_meV_per_atom": 0, "magnetic_order": "none"}, "notes_on_the_results": {"notes": ["The free electrons' plasma energy is 2.22 eV (2.1 across c and 2.5 along c). The plasmon is given for light polarised along c, where the crystal conducts best. That polarisation's ε₁ first rises through zero at 0.36 eV, but with an ε₂ of 97 that is too damped to count as a plasmon. The lowest zero that is sharp, or has little loss, is the plasmon at 16.82 eV.", "For light polarised along c, the ε₂ of the transitions between bands is already over 1 at 0.3 eV, the lowest energy that is looked at, so no onset is given. A clear window, in which it stays under 1 just above the plasmon, is looked for only where the plasmon lies under 5 eV.", "At 633 nm, by axis, ε is 2.9 + 21i across c and −5.1 + 18i along c. Depending on the polarisation, it reflects 52% across c and 58% along c, a contrast of 6 points.", "The absorption of a small sphere of it in water has no strong, clear peak between 0.5 and 5 eV, but rises to 37 μm² per μm³ by 5 eV. The sphere's plasmon needs ε₁ near −3.5 and a small ε₂.", "From 1.15 eV to 2.36 eV, ε₁ is negative for one polarisation and positive for another, and that is the widest of several such stretches. But to count as hyperbolic it has to be larger in size than ε₂ in both, and no such range is 0.05 eV wide. Within that stretch it comes nearest at 1.53 eV, where ε is 5.3 + 25i across c and −7.9 + 37i along c.", "The remaining notes are on the crystal's structure and ground state.", "Spin–orbit coupling takes the ground state's density of states at the Fermi level from 0.40 to 0.32 per eV per atom."]}, "run_times": {"this_property": ["r²SCAN single point with independent-particle optics (18 atoms, 200 k-points, 282 bands, k·p interpolation between the k-points): 3.2 min on 4 vCPUs (AMD EPYC)."]}}